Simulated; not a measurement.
{"material": "amorphous Mg₀.₈Hf₀.₂O₀.₈₇N₀.₂₂ on Ge", "family": "amorphous insulators on silicon, germanium and other cubic channels", "design": {"channel": "Ge", "host": "Mg", "guest": "Hf", "share": 0.2, "nitrogen": 0.2}, "what": "one periodic stack of amorphous Mg₀.₈Hf₀.₂O₀.₈₇N₀.₂₂ and Ge(001), with two interfaces", "formula": "Hf15Mg60Ge88N20O76", "method": "A stack is periodic, with two abrupt interfaces on Ge(001), and has no native oxide, interlayer, hydrogen or fixed charge. The insulator has just enough extra anions to take the electrons of the faces' cut bonds. The insulator was melted and quenched between the faces by the learned potential PET-MAD, with every mass set to 25 u, under restraints that keep the channel whole, its back bonds free of anions, the anions apart and the film unpolarised. Then r²SCAN relaxed it for up to about eight steps at one k-point, with the channel's inner planes held, and lined up the two sides by the potentials at their atoms. The insulator's edges are medians over 6 cells of the glass alone, which PET-MAD quenched and r²SCAN relaxed. They are from PBE0 with 1/ε∞ of exact exchange, in one snapshot of PET-MAD's zero-point and 300 K vibrations. The channel's edges are HSE06's at r²SCAN's lattice, with the valence edge raised as spin–orbit coupling raises r²SCAN's. The code is our DFT code, but for the channel's lattice and spin–orbit shift and the glass's ε∞, which are VASP's.", "check_against_measurements": {"summary": "This method failed its check, against internal photoemission from one group on 12 channels and photoemission from seven groups on silicon. Between channels, a change in the insulator's conduction edge over the channel's valence edge was 0.68 eV off (root mean square), where 0.5 was allowed and predicting no change gives 0.70. A change of insulator was 0.69 eV off for electrons, against 0.64, and 0.87 for holes, against 0.92. Without silica, both were about twice as far off as predicting no change. Against internal photoemission, the conduction edges of insulators other than silica lay 0.5 eV too low on silicon, on average, and 0.5 eV too high on germanium. Barriers for holes were 0.7 eV too high on average, and Al₂O₃'s and HfO₂'s on silicon 0.9 to 2.3 eV too high. Nine of the alloy channels weren't compared, SiGe among them. The channel's gap, which the barrier for electrons subtracts, is unchecked, as are the density, the permittivity and the bonds.", "properties": {}}, "caveats": ["The potential feels no long-range field, and it sets where the ions near the interface end up, and so the interface's dipole. Melting eight pairs again in r²SCAN moved their mean barriers by up to 0.7 eV, and the standard errors leave that out.", "A stack has a gap if r²SCAN gives it over 0.3 eV at its one k-point. The others are averaged in, and the mean is unsound if they are the majority.", "By our own rule, a cell is partly crystallised if its cations' strongest Bragg peak is over half a perfect crystal's. Glassy ones have 0.15 to 0.4 of it, and some lie between.", "The hybrid's gaps of these glasses can miss those of real films by about 2 eV either way. Silica's is 9.9 eV against a measured 8.9 (Afanas'ev and Stesmans, 2000)."], "this_stack": {"electron_barrier_ev": 2.341, "hole_barrier_ev": 1.279, "r2scan_gap_at_one_k_point_ev": 0.258}, "mean_of_all_stacks": {"electron_barrier_ev": 1.945, "hole_barrier_ev": 1.674, "percent_with_a_gap": 50.0}, "partly_crystallised": false, "strongest_bragg_peak_of_the_cations": 0.316, "mean_atom_of_the_channel_faces": {"bonds_to_insulator_anions": 1.75, "bonds_to_insulator_cations": 0.125, "bonds_along_the_face": 0.25, "share_with_under_four_bonds": 0.062}, "largest_force_left_ev_angstrom": 0.043, "quench_ps": 14.4, "structure_from_learned_potential": {"lattice_angstrom": [[11.361, 0.0, 0.0], [0.0, 11.361, 0.0], [0.0, 0.0, 33.149]], "sites_fractional": [["Ge", 0.0306, 0.0212, 0.4211], ["Ge", 0.2182, 0.2336, 0.4248], ["Ge", 0.0156, 0.527, 0.4323], ["Ge", 0.233, 0.7213, 0.4353], ["Ge", 0.5558, 0.0327, 0.4295], ["Ge", 0.7169, 0.2001, 0.4245], ["Ge", 0.565, 0.5198, 0.4363], ["Ge", 0.7449, 0.7482, 0.4211], ["Ge", 0.1216, 0.3884, 0.3862], ["Ge", 0.382, 0.1216, 0.3911], ["Ge", 0.1414, 0.8665, 0.3864], ["Ge", 0.3853, 0.6152, 0.3935], ["Ge", 0.6296, 0.3685, 0.3869], ["Ge", 0.8785, 0.1231, 0.381], ["Ge", 0.6312, 0.8876, 0.3813], ["Ge", 0.8813, 0.6239, 0.3843], ["Ge", 0.0014, 0.2574, 0.3426], ["Ge", 0.2566, 0.9998, 0.344], ["Ge", 0.004, 0.7535, 0.3432], ["Ge", 0.2569, 0.5059, 0.3449], ["Ge", 0.4971, 0.2509, 0.3445], ["Ge", 0.755, 0.0038, 0.339], ["Ge", 0.4962, 0.7501, 0.3456], ["Ge", 0.7526, 0.4978, 0.3431], ["Ge", 0.125, 0.125, 0.2999], ["Ge", 0.375, 0.375, 0.2999], ["Ge", 0.125, 0.625, 0.2999], ["Ge", 0.375, 0.875, 0.2999], ["Ge", 0.625, 0.125, 0.2999], ["Ge", 0.875, 0.375, 0.2999], ["Ge", 0.625, 0.625, 0.2999], ["Ge", 0.875, 0.875, 0.2999], ["Ge", 0.0, 0.0, 0.257], ["Ge", 0.25, 0.25, 0.257], ["Ge", 0.0, 0.5, 0.257], ["Ge", 0.25, 0.75, 0.257], ["Ge", 0.5, 0.0, 0.257], ["Ge", 0.75, 0.25, 0.257], ["Ge", 0.5, 0.5, 0.257], ["Ge", 0.75, 0.75, 0.257], ["Ge", 0.125, 0.375, 0.2142], ["Ge", 0.375, 0.125, 0.2142], ["Ge", 0.125, 0.875, 0.2142], ["Ge", 0.375, 0.625, 0.2142], ["Ge", 0.625, 0.375, 0.2142], ["Ge", 0.875, 0.125, 0.2142], ["Ge", 0.625, 0.875, 0.2142], ["Ge", 0.875, 0.625, 0.2142], ["Ge", 0.0, 0.25, 0.1714], ["Ge", 0.25, 0.0, 0.1714], ["Ge", 0.0, 0.75, 0.1714], ["Ge", 0.25, 0.5, 0.1714], ["Ge", 0.5, 0.25, 0.1714], ["Ge", 0.75, 0.0, 0.1714], ["Ge", 0.5, 0.75, 0.1714], ["Ge", 0.75, 0.5, 0.1714], ["Ge", 0.125, 0.125, 0.1285], ["Ge", 0.375, 0.375, 0.1285], ["Ge", 0.125, 0.625, 0.1285], ["Ge", 0.375, 0.875, 0.1285], ["Ge", 0.625, 0.125, 0.1285], ["Ge", 0.875, 0.375, 0.1285], ["Ge", 0.625, 0.625, 0.1285], ["Ge", 0.875, 0.875, 0.1285], ["Ge", 0.0069, 0.9968, 0.0854], ["Ge", 0.2474, 0.2519, 0.0871], ["Ge", 0.9965, 0.5063, 0.0827], ["Ge", 0.2518, 0.7476, 0.0819], ["Ge", 0.5018, 0.996, 0.082], ["Ge", 0.7538, 0.2467, 0.0852], ["Ge", 0.5015, 0.4974, 0.0852], ["Ge", 0.7444, 0.7563, 0.0852], ["Ge", 0.1341, 0.3792, 0.0426], ["Ge", 0.3651, 0.124, 0.045], ["Ge", 0.1267, 0.8778, 0.0378], ["Ge", 0.3701, 0.6059, 0.0396], ["Ge", 0.6251, 0.3672, 0.0438], ["Ge", 0.8828, 0.1231, 0.0432], ["Ge", 0.6311, 0.8749, 0.0337], ["Ge", 0.8528, 0.6248, 0.0407], ["Ge", 0.0211, 0.2406, 0.0007], ["Ge", 0.2387, 0.0267, 0.9943], ["Ge", 0.9541, 0.7868, 0.0019], ["Ge", 0.275, 0.4547, 0.9902], ["Ge", 0.4811, 0.2541, 0.0028], ["Ge", 0.8094, 0.9723, 0.9957], ["Ge", 0.5223, 0.7023, 0.9966], ["Ge", 0.7234, 0.4823, 0.989], ["N", 0.3493, 0.2274, 0.8], ["O", 0.921, 0.3968, 0.7363], ["Mg", 0.4819, 0.5395, 0.6147], ["Mg", 0.7616, 0.0383, 0.8052], ["O", 0.9801, 0.2817, 0.9508], ["O", 0.4846, 0.7135, 0.6229], ["Mg", 0.7881, 0.425, 0.4898], ["O", 0.7811, 0.3727, 0.5456], ["Hf", 0.8777, 0.0525, 0.5745], ["O", 0.5415, 0.1682, 0.9619], ["O", 0.7811, 0.7827, 0.4708], ["Mg", 0.4319, 0.8452, 0.5037], ["Mg", 0.9101, 0.2112, 0.6505], ["O", 0.1585, 0.0055, 0.551], ["O", 0.5115, 0.7244, 0.852], ["Mg", 0.0978, 0.6999, 0.6844], ["Mg", 0.5108, 0.843, 0.5833], ["O", 0.9803, 0.76, 0.8571], ["Mg", 0.2212, 0.9937, 0.8928], ["N", 0.7251, 0.5558, 0.886], ["O", 0.2159, 0.4194, 0.7321], ["O", 0.53, 0.6829, 0.753], ["Mg", 0.0201, 0.5525, 0.9509], ["N", 0.0957, 0.5833, 0.796], ["Mg", 0.704, 0.3881, 0.599], ["Mg", 0.923, 0.8548, 0.4972], ["Hf", 0.907, 0.8933, 0.73], ["Hf", 0.4272, 0.2907, 0.5785], ["Mg", 0.439, 0.0699, 0.7896], ["Hf", 0.5974, 0.6636, 0.9015], ["O", 0.507, 0.2632, 0.5291], ["Mg", 0.0585, 0.5959, 0.5146], ["Hf", 0.3439, 0.701, 0.6637], ["O", 0.8199, 0.945, 0.5323], ["O", 0.7269, 0.8679, 0.8044], ["O", 0.8389, 0.6949, 0.6292], ["Mg", 0.5879, 0.8797, 0.8447], ["Mg", 0.687, 0.2553, 0.7688], ["Mg", 0.246, 0.2423, 0.7475], ["O", 0.0318, 0.1364, 0.6161], ["Mg", 0.7522, 0.9747, 0.8991], ["Mg", 0.5148, 0.3995, 0.9275], ["Mg", 0.8872, 0.2034, 0.8497], ["O", 0.0393, 0.2148, 0.8748], ["O", 0.4242, 0.9534, 0.88], ["O", 0.8863, 0.0698, 0.7241], ["Mg", 0.1445, 0.0058, 0.7765], ["O", 0.4474, 0.5274, 0.8947], ["O", 0.6584, 0.872, 0.6186], ["O", 0.2817, 0.1576, 0.8886], ["N", 0.0931, 0.1576, 0.4433], ["O", 0.8543, 0.0328, 0.8554], ["O", 0.483, 0.023, 0.5867], ["O", 0.0223, 0.7595, 0.5294], ["Mg", 0.5871, 0.8867, 0.6732], ["Mg", 0.474, 0.631, 0.8072], ["O", 0.8359, 0.202, 0.7928], ["Mg", 0.9467, 0.3702, 0.5611], ["O", 0.8661, 0.4965, 0.9692], ["Hf", 0.2005, 0.2012, 0.8355], ["Mg", 0.6695, 0.6886, 0.6208], ["Hf", 0.9565, 0.2211, 0.7478], ["O", 0.8811, 0.4985, 0.821], ["O", 0.9948, 0.5509, 0.5803], ["O", 0.0556, 0.966, 0.9068], ["O", 0.4659, 0.8985, 0.7981], ["N", 0.1161, 0.6307, 0.454], ["O", 0.9558, 0.1803, 0.5399], ["N", 0.5643, 0.2769, 0.6204], ["O", 0.4203, 0.5439, 0.6705], ["Mg", 0.6047, 0.6009, 0.5322], ["Mg", 0.8252, 0.8749, 0.6436], ["O", 0.4305, 0.8455, 0.6915], ["N", 0.999, 0.8483, 0.6832], ["Mg", 0.5505, 0.5451, 0.7135], ["Mg", 0.0491, 0.4602, 0.838], ["Mg", 0.3732, 0.4008, 0.8563], ["Mg", 0.8365, 0.6724, 0.6935], ["Mg", 0.8863, 0.6104, 0.87], ["Mg", 0.8827, 0.7894, 0.8089], ["N", 0.3225, 0.0008, 0.9505], ["Mg", 0.4601, 0.3555, 0.7793], ["O", 0.9933, 0.9119, 0.7858], ["Mg", 0.0007, 0.116, 0.9259], ["O", 0.6138, 0.6604, 0.417], ["N", 0.4003, 0.366, 0.9754], ["O", 0.9842, 0.5694, 0.6848], ["O", 0.1168, 0.3621, 0.5602], ["N", 0.5502, 0.0668, 0.6768], ["Mg", 0.9371, 0.1538, 0.4834], ["O", 0.3495, 0.8558, 0.5565], ["O", 0.6088, 0.1195, 0.7961], ["Mg", 0.6082, 0.2242, 0.8481], ["O", 0.7166, 0.2509, 0.7095], ["Mg", 0.3627, 0.827, 0.8447], ["O", 0.8484, 0.3736, 0.6356], ["Hf", 0.3641, 0.0366, 0.6888], ["N", 0.2407, 0.767, 0.8886], ["O", 0.6147, 0.3654, 0.8063], ["O", 0.9462, 0.9049, 0.6016], ["O", 0.1778, 0.0091, 0.8344], ["O", 0.4932, 0.3812, 0.722], ["O", 0.9486, 0.4818, 0.4792], ["N", 0.1925, 0.4994, 0.947], ["Mg", 0.6739, 0.2425, 0.5258], ["Mg", 0.3344, 0.4008, 0.6886], ["Mg", 0.6805, 0.8807, 0.5068], ["O", 0.6336, 0.5471, 0.5881], ["O", 0.111, 0.12, 0.9795], ["O", 0.6181, 0.0881, 0.8893], ["Mg", 0.0697, 0.4195, 0.6969], ["O", 0.3786, 0.4937, 0.8011], ["N", 0.7401, 0.8679, 0.7042], ["Mg", 0.5445, 0.2532, 0.6853], ["Mg", 0.1988, 0.7938, 0.533], ["Mg", 0.3708, 0.8505, 0.9263], ["Mg", 0.9574, 0.7368, 0.5838], ["Mg", 0.7324, 0.4377, 0.8404], ["O", 0.6281, 0.6038, 0.9703], ["O", 0.1848, 0.3956, 0.6466], ["Mg", 0.8271, 0.4161, 0.9161], ["O", 0.718, 0.1289, 0.5668], ["O", 0.0001, 0.7233, 0.9553], ["N", 0.2567, 0.694, 0.7193], ["Mg", 0.0721, 0.7989, 0.9101], ["Mg", 0.1463, 0.7125, 0.8354], ["O", 0.7791, 0.2429, 0.4731], ["O", 0.1988, 0.6601, 0.6334], ["Mg", 0.6773, 0.78, 0.7561], ["O", 0.6793, 0.3722, 0.9507], ["O", 0.5455, 0.9582, 0.4765], ["N", 0.3195, 0.2127, 0.6888], ["N", 0.6278, 0.4992, 0.4836], ["Hf", 0.2426, 0.5668, 0.7664], ["O", 0.857, 0.7092, 0.7546], ["O", 0.304, 0.7247, 0.8002], ["Mg", 0.6937, 0.2004, 0.9309], ["O", 0.6732, 0.8247, 0.8969], ["O", 0.3644, 0.4554, 0.5851], ["O", 0.0401, 0.2429, 0.6893], ["O", 0.8103, 0.0573, 0.9483], ["Mg", 0.3068, 0.6115, 0.9151], ["O", 0.2074, 0.6157, 0.5446], ["Hf", 0.2983, 0.0106, 0.5855], ["O", 0.2868, 0.8002, 0.477], ["Mg", 0.7286, 0.0741, 0.698], ["Hf", 0.3716, 0.8217, 0.7514], ["O", 0.4533, 0.7216, 0.9483], ["O", 0.4825, 0.2809, 0.8852], ["O", 0.7967, 0.0778, 0.6385], ["O", 0.7062, 0.5559, 0.6886], ["Hf", 0.1856, 0.5041, 0.5884], ["N", 0.1004, 0.1858, 0.7789], ["N", 0.2423, 0.0004, 0.6443], ["Mg", 0.9361, 0.5488, 0.7686], ["Mg", 0.1208, 0.1813, 0.5593], ["Hf", 0.4421, 0.1123, 0.9106], ["O", 0.5706, 0.7702, 0.5318], ["O", 0.989, 0.4881, 0.8954], ["Mg", 0.0673, 0.9603, 0.6399], ["Mg", 0.7894, 0.4042, 0.6948], ["N", 0.2807, 0.1941, 0.5907], ["N", 0.3017, 0.9877, 0.7446], ["O", 0.9411, 0.989, 0.4626], ["Mg", 0.1082, 0.3554, 0.9091], ["O", 0.7632, 0.2904, 0.8776], ["Mg", 0.0102, 0.9623, 0.8489], ["Hf", 0.6143, 0.0987, 0.6163], ["O", 0.1974, 0.3779, 0.856], ["Mg", 0.9139, 0.5365, 0.6315], ["Hf", 0.188, 0.2131, 0.6456]]}, "structure_after_r2scan": {"lattice_angstrom": [[11.361, 0.0, 0.0], [0.0, 11.361, 0.0], [0.0, 0.0, 33.149]], "sites_fractional": [["Ge", 0.0322, 0.0226, 0.4226], ["Ge", 0.2195, 0.2278, 0.4199], ["Ge", 0.0073, 0.5256, 0.4344], ["Ge", 0.2224, 0.7197, 0.4377], ["Ge", 0.5503, 0.0309, 0.4299], ["Ge", 0.7066, 0.1969, 0.4261], ["Ge", 0.5576, 0.518, 0.4382], ["Ge", 0.7383, 0.7468, 0.424], ["Ge", 0.1182, 0.3901, 0.3872], ["Ge", 0.3853, 0.1198, 0.3893], ["Ge", 0.1361, 0.8653, 0.3862], ["Ge", 0.3785, 0.6198, 0.393], ["Ge", 0.6274, 0.3686, 0.3869], ["Ge", 0.8754, 0.1273, 0.3829], ["Ge", 0.6295, 0.8866, 0.3824], ["Ge", 0.8774, 0.6257, 0.386], ["Ge", 0.0007, 0.2565, 0.3433], ["Ge", 0.2546, 0.9983, 0.3444], ["Ge", 0.0017, 0.7508, 0.3433], ["Ge", 0.2545, 0.5053, 0.3449], ["Ge", 0.4984, 0.2502, 0.3437], ["Ge", 0.7551, 0.0036, 0.3401], ["Ge", 0.496, 0.7497, 0.3459], ["Ge", 0.7513, 0.4987, 0.3441], ["Ge", 0.125, 0.125, 0.2999], ["Ge", 0.375, 0.375, 0.2999], ["Ge", 0.125, 0.625, 0.2999], ["Ge", 0.375, 0.875, 0.2999], ["Ge", 0.625, 0.125, 0.2999], ["Ge", 0.875, 0.375, 0.2999], ["Ge", 0.625, 0.625, 0.2999], ["Ge", 0.875, 0.875, 0.2999], ["Ge", 0.0, 0.0, 0.257], ["Ge", 0.25, 0.25, 0.257], ["Ge", 0.0, 0.5, 0.257], ["Ge", 0.25, 0.75, 0.257], ["Ge", 0.5, 0.0, 0.257], ["Ge", 0.75, 0.25, 0.257], ["Ge", 0.5, 0.5, 0.257], ["Ge", 0.75, 0.75, 0.257], ["Ge", 0.125, 0.375, 0.2142], ["Ge", 0.375, 0.125, 0.2142], ["Ge", 0.125, 0.875, 0.2142], ["Ge", 0.375, 0.625, 0.2142], ["Ge", 0.625, 0.375, 0.2142], ["Ge", 0.875, 0.125, 0.2142], ["Ge", 0.625, 0.875, 0.2142], ["Ge", 0.875, 0.625, 0.2142], ["Ge", 0.0, 0.25, 0.1714], ["Ge", 0.25, 0.0, 0.1714], ["Ge", 0.0, 0.75, 0.1714], ["Ge", 0.25, 0.5, 0.1714], ["Ge", 0.5, 0.25, 0.1714], ["Ge", 0.75, 0.0, 0.1714], ["Ge", 0.5, 0.75, 0.1714], ["Ge", 0.75, 0.5, 0.1714], ["Ge", 0.125, 0.125, 0.1285], ["Ge", 0.375, 0.375, 0.1285], ["Ge", 0.125, 0.625, 0.1285], ["Ge", 0.375, 0.875, 0.1285], ["Ge", 0.625, 0.125, 0.1285], ["Ge", 0.875, 0.375, 0.1285], ["Ge", 0.625, 0.625, 0.1285], ["Ge", 0.875, 0.875, 0.1285], ["Ge", 0.0032, 0.0001, 0.0861], ["Ge", 0.2483, 0.2504, 0.0885], ["Ge", 0.0049, 0.4997, 0.0847], ["Ge", 0.2493, 0.7504, 0.0827], ["Ge", 0.5004, 0.9973, 0.0827], ["Ge", 0.7512, 0.2479, 0.0869], ["Ge", 0.4933, 0.5035, 0.0866], ["Ge", 0.7432, 0.7502, 0.0834], ["Ge", 0.1373, 0.3763, 0.0433], ["Ge", 0.362, 0.1244, 0.0455], ["Ge", 0.1258, 0.883, 0.0394], ["Ge", 0.3624, 0.6106, 0.0392], ["Ge", 0.6117, 0.3638, 0.0489], ["Ge", 0.876, 0.1247, 0.0443], ["Ge", 0.6282, 0.8761, 0.0344], ["Ge", 0.8856, 0.6335, 0.0422], ["Ge", 0.0134, 0.243, 0.0042], ["Ge", 0.2291, 0.0313, 0.9969], ["Ge", 0.9569, 0.8012, 0.0018], ["Ge", 0.2715, 0.4571, 0.9909], ["Ge", 0.4723, 0.2583, 0.0041], ["Ge", 0.8019, 0.9746, 0.9974], ["Ge", 0.5175, 0.7111, 0.0], ["Ge", 0.7002, 0.4759, 0.996], ["N", 0.3326, 0.2276, 0.8045], ["O", 0.9085, 0.3952, 0.7394], ["Mg", 0.4691, 0.537, 0.6169], ["Mg", 0.7584, 0.0369, 0.7998], ["O", 0.9625, 0.2931, 0.9564], ["O", 0.4726, 0.7121, 0.6251], ["Mg", 0.7754, 0.4176, 0.4912], ["O", 0.7663, 0.37, 0.5474], ["Hf", 0.8692, 0.0563, 0.5799], ["O", 0.5325, 0.1696, 0.9646], ["O", 0.7709, 0.7804, 0.4743], ["Mg", 0.422, 0.8482, 0.5055], ["Mg", 0.8888, 0.2127, 0.653], ["O", 0.1401, 0.004, 0.5529], ["O", 0.5012, 0.7207, 0.8518], ["Mg", 0.082, 0.698, 0.6861], ["Mg", 0.4937, 0.8446, 0.5856], ["O", 0.9639, 0.759, 0.8615], ["Mg", 0.2079, 0.9975, 0.8948], ["N", 0.6989, 0.5426, 0.8943], ["O", 0.1982, 0.4172, 0.7345], ["O", 0.5148, 0.6774, 0.7547], ["Mg", 0.0063, 0.551, 0.9571], ["N", 0.0784, 0.5859, 0.7981], ["Mg", 0.6892, 0.3864, 0.6011], ["Mg", 0.916, 0.8508, 0.4989], ["Hf", 0.8921, 0.8798, 0.7339], ["Hf", 0.4121, 0.285, 0.5812], ["Mg", 0.4257, 0.0678, 0.7918], ["Hf", 0.5783, 0.6658, 0.9027], ["O", 0.4899, 0.258, 0.5313], ["Mg", 0.046, 0.5896, 0.5181], ["Hf", 0.3286, 0.6968, 0.6656], ["O", 0.8165, 0.9688, 0.5274], ["O", 0.7267, 0.8594, 0.8012], ["O", 0.8228, 0.6914, 0.63], ["Mg", 0.5912, 0.8645, 0.8386], ["Mg", 0.6702, 0.2582, 0.7707], ["Mg", 0.2286, 0.2397, 0.7503], ["O", 0.0089, 0.1346, 0.6178], ["Mg", 0.7386, 0.9722, 0.8979], ["Mg", 0.515, 0.4076, 0.9264], ["Mg", 0.873, 0.2005, 0.8522], ["O", 0.0207, 0.2171, 0.8803], ["O", 0.3979, 0.9567, 0.8825], ["O", 0.8489, 0.0556, 0.7417], ["Mg", 0.1317, 0.0019, 0.7791], ["O", 0.4286, 0.5312, 0.8974], ["O", 0.643, 0.8767, 0.6193], ["O", 0.2668, 0.1638, 0.892], ["N", 0.1093, 0.1469, 0.443], ["O", 0.8388, 0.0315, 0.8538], ["O", 0.4651, 0.0256, 0.5899], ["O", 0.0098, 0.7549, 0.5322], ["Mg", 0.5713, 0.8816, 0.675], ["Mg", 0.4551, 0.6274, 0.8078], ["O", 0.8204, 0.2243, 0.7974], ["Mg", 0.9341, 0.3625, 0.56], ["O", 0.852, 0.5307, 0.9979], ["Hf", 0.1814, 0.2023, 0.8382], ["Mg", 0.6545, 0.6929, 0.6196], ["Hf", 0.9374, 0.2177, 0.7512], ["O", 0.8566, 0.5277, 0.826], ["O", 0.9815, 0.5471, 0.5814], ["O", 0.0417, 0.9649, 0.9098], ["O", 0.4572, 0.8951, 0.7995], ["N", 0.1082, 0.6276, 0.4568], ["O", 0.941, 0.1813, 0.5419], ["N", 0.55, 0.2743, 0.6228], ["O", 0.4045, 0.5394, 0.6725], ["Mg", 0.5933, 0.6012, 0.5337], ["Mg", 0.8096, 0.8736, 0.6465], ["O", 0.4129, 0.8432, 0.693], ["N", 0.9835, 0.8495, 0.6856], ["Mg", 0.5338, 0.5395, 0.7153], ["Mg", 0.0286, 0.4771, 0.8434], ["Mg", 0.3575, 0.3914, 0.8576], ["Mg", 0.8195, 0.6673, 0.6933], ["Mg", 0.8549, 0.6226, 0.8786], ["Mg", 0.8764, 0.7665, 0.8098], ["N", 0.3099, 0.0005, 0.9531], ["Mg", 0.4429, 0.3541, 0.7816], ["O", 0.9928, 0.8898, 0.7887], ["Mg", 0.9875, 0.1152, 0.9291], ["O", 0.6123, 0.6539, 0.4181], ["N", 0.4019, 0.3757, 0.9764], ["O", 0.969, 0.5658, 0.6852], ["O", 0.1046, 0.362, 0.5593], ["N", 0.5358, 0.0635, 0.6801], ["Mg", 0.8807, 0.1079, 0.4938], ["O", 0.3368, 0.8562, 0.5576], ["O", 0.5987, 0.1169, 0.7976], ["Mg", 0.5972, 0.2183, 0.8499], ["O", 0.7077, 0.247, 0.712], ["Mg", 0.3543, 0.8274, 0.8461], ["O", 0.8305, 0.3728, 0.6383], ["Hf", 0.3474, 0.0361, 0.6908], ["N", 0.2272, 0.7626, 0.8897], ["O", 0.5964, 0.3653, 0.8098], ["O", 0.9275, 0.901, 0.6024], ["O", 0.159, 0.0127, 0.8376], ["O", 0.4789, 0.375, 0.7248], ["O", 0.9353, 0.4793, 0.4801], ["N", 0.176, 0.4961, 0.9501], ["Mg", 0.656, 0.2391, 0.5301], ["Mg", 0.3172, 0.3962, 0.6905], ["Mg", 0.6723, 0.8849, 0.5092], ["O", 0.6197, 0.5462, 0.5894], ["O", 0.1011, 0.1251, 0.9814], ["O", 0.6028, 0.0834, 0.8926], ["Mg", 0.0523, 0.4154, 0.6987], ["O", 0.3595, 0.4907, 0.8036], ["N", 0.7261, 0.8572, 0.7045], ["Mg", 0.5337, 0.2505, 0.6875], ["Mg", 0.1884, 0.7875, 0.5353], ["Mg", 0.3521, 0.8466, 0.9282], ["Mg", 0.9465, 0.7318, 0.5865], ["Mg", 0.7147, 0.441, 0.8426], ["O", 0.6209, 0.6034, 0.9783], ["O", 0.1637, 0.3915, 0.6484], ["Mg", 0.8127, 0.4063, 0.9167], ["O", 0.7079, 0.1274, 0.5713], ["O", 0.9873, 0.7219, 0.9568], ["N", 0.2421, 0.691, 0.7212], ["Mg", 0.0608, 0.7972, 0.9112], ["Mg", 0.1298, 0.7246, 0.8335], ["O", 0.7572, 0.2306, 0.4766], ["O", 0.1837, 0.6571, 0.6349], ["Mg", 0.666, 0.7673, 0.7548], ["O", 0.6881, 0.3695, 0.9569], ["O", 0.5378, 0.9592, 0.4774], ["N", 0.2987, 0.2106, 0.6914], ["N", 0.6156, 0.4955, 0.486], ["Hf", 0.2249, 0.5647, 0.7684], ["O", 0.8475, 0.7007, 0.754], ["O", 0.2899, 0.7249, 0.802], ["Mg", 0.6812, 0.194, 0.9327], ["O", 0.6754, 0.8148, 0.8927], ["O", 0.3507, 0.4499, 0.5885], ["O", 0.017, 0.2337, 0.6924], ["O", 0.8007, 0.0531, 0.9492], ["Mg", 0.2741, 0.5978, 0.9099], ["O", 0.1961, 0.6123, 0.5471], ["Hf", 0.2801, 0.0101, 0.5874], ["O", 0.2784, 0.7972, 0.4789], ["Mg", 0.712, 0.066, 0.7027], ["Hf", 0.3578, 0.8198, 0.7526], ["O", 0.4677, 0.7424, 0.9504], ["O", 0.4746, 0.2812, 0.8881], ["O", 0.7837, 0.0732, 0.6436], ["O", 0.6911, 0.5508, 0.6932], ["Hf", 0.1726, 0.4988, 0.5905], ["N", 0.0815, 0.1831, 0.782], ["N", 0.2237, 0.0009, 0.6461], ["Mg", 0.92, 0.5448, 0.7704], ["Mg", 0.1098, 0.182, 0.5571], ["Hf", 0.4276, 0.112, 0.9127], ["O", 0.5622, 0.7732, 0.5342], ["O", 0.9625, 0.4927, 0.9027], ["Mg", 0.0506, 0.9562, 0.6419], ["Mg", 0.7762, 0.4029, 0.6975], ["N", 0.2617, 0.1925, 0.5927], ["N", 0.29, 0.9872, 0.7475], ["O", 0.9429, 0.977, 0.4619], ["Mg", 0.0922, 0.3549, 0.9128], ["O", 0.748, 0.2848, 0.881], ["Mg", 0.9923, 0.9546, 0.8507], ["Hf", 0.5998, 0.0936, 0.6198], ["O", 0.1765, 0.3845, 0.86], ["Mg", 0.8991, 0.5319, 0.6322], ["Hf", 0.169, 0.2088, 0.6475]]}, "definitions": "The barrier for holes is the channel's valence edge less the insulator's, and that for electrons is the insulator's conduction edge less the channel's. By our own rule, the glass's valence edge passes over one filled level for every 20 anions, which in oxides usually puts it 0.2 to 0.7 eV under the highest, and with nitrogen can put it further. Its conduction edge passes over up to as many empty levels that are spread over fewer than ten atoms.", "run_times": ["r²SCAN and HSE06 on the channel's crystal in our DFT code (8 atoms): 44 s on 16 vCPUs (Intel Xeon).", "melt, quench and vibrations of the glass with PET-MAD, 6 runs (125 atoms): 2,542 to 2,784 s each on 4 vCPUs (AMD EPYC).", "r²SCAN relaxation of the glass in our DFT code, 6 runs (125 atoms): 129 to 485 s each on 16 vCPUs (AMD EPYC).", "levels of the glass in our DFT code, once with HSE06 and twice with dielectric-dependent PBE0, 6 runs (125 atoms): 447 to 777 s each on 16 vCPUs (AMD EPYC, Intel Xeon).", "melt and quench of the insulator on the channel with PET-MAD, 10 runs (259 atoms): 1,091 to 1,619 s each on 16 vCPUs (AMD EPYC).", "r²SCAN relaxation of the stack in our DFT code, 10 runs (259 atoms): 233 to 690 s each on 16 vCPUs (AMD EPYC, Intel Xeon)."]}